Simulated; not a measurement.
{"formula": "MoSe2", "space_group": "P6_3/mmc", "property": "electric field gradients and quadrupole couplings", "method": {"name": "r²SCAN+rVV10", "program": "dft", "known_error": "In our tests on 74 crystals, 83 quadrupole couplings of various elements lay typically 10% from the measured ones, and within 25% four times in five, though small ones can be far off."}, "notes": ["The gradients are for atoms at rest. Vzz is the tensor's principal value of largest size. A coupling is the size of eQVzz/h, for the isotope's tabulated quadrupole moment Q (Stone, IAEA, INDC(NDS)-0833, 2021).", "The remaining notes are on the crystal's structure and ground state.", "A real form can lie above another if it is made at high pressure or temperature. DFT can also misrank two forms, as r²SCAN puts rutile above anatase, and hcp Co above bcc."], "caution": "The crystal's structure or ground state is in some doubt; see the notes after the results.", "structure": {"cell": {"a": 3.309, "c": 13.226}, "sites": [["Mo", "2b", 0, 0, 0.25], ["Se", "4f", "1/3", "2/3", 0.1248]], "relaxed_in": "r²SCAN+rVV10", "starting_structure": "a calculated one from the Materials Project"}, "values": {"sites": {"Mo": {"Vzz_1e21_V_per_m2": -7.13, "asymmetry": 0.0, "Vzz_axis": "along c", "isotope": "95Mo", "quadrupole_coupling_size_MHz": 3.79, "highest_NQR_line_MHz": 1.14}, "Se": {"Vzz_1e21_V_per_m2": -10.7, "asymmetry": 0.0}}}, "ground_state": {"method": "r²SCAN+rVV10", "program": "dft", "energy_above_hull_meV_per_atom": 6, "magnetic_order": "none"}, "notes_on_the_results": {"notes": ["By Löwdin's projections, Mo's d orbitals hold 5.24 electrons, and dxy + dx²−y² − (dxz + dyz)/2 − dz² is +0.02, with z along the axis of Vzz. These counts move charge from anions to cations, so they compare only between sites with like neighbours, and to about 0.03 electron. A positive imbalance makes Vzz more positive, but uneven p orbitals, which aren't counted, often outweigh it.", "The remaining notes are on the crystal's structure and ground state.", "The crystal lies 6 meV per atom above another structure of this formula, one from the Materials Project in space group R3m.", "At its size, the gap in r²SCAN+rVV10 is typically 20 to 40% too narrow, by our tests, and can be under half the real one."]}, "run_times": {"this_property": ["r²SCAN+rVV10 single point with electric field gradients (6 atoms, 363 k-points): 3 s on 4 vCPUs (AMD EPYC).", "r²SCAN+rVV10 single point (6 atoms, 363 k-points): 11 s on 4 vCPUs (AMD EPYC).", "Together these used 56 vCPU-seconds."]}}